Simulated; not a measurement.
{"formula": "Mo8Fe", "space_group": "I4/mmm", "property": "electric field gradients and quadrupole couplings", "method": {"name": "r²SCAN", "program": "dft", "known_error": "In our tests on 74 crystals, none a known magnet or with a U, 83 quadrupole couplings lay typically 10% from the measured ones, but small ones can be far off, and in four salts with nearly degenerate d orbitals Fe's Mössbauer splittings were mostly 1.6 to 3 times too large."}, "notes": ["The gradients are for atoms at rest. Vzz is the tensor's principal value of largest size. A coupling is the size of eQVzz/h, for the isotope's tabulated quadrupole moment Q (Stone, IAEA, INDC(NDS)-0833, 2021). A site's number counts its element's sites in the structure's order.", "The gradients are those of the magnetic state, whose order, uneven filling of the orbitals or slight distortion can give a site a gradient or an asymmetry that the structure's symmetry forbids. Where it makes a site's atoms differ, the largest is given. An NQR line leaves out the hyperfine field of that order, which would split it.", "The remaining notes are on the crystal's structure and ground state.", "r²SCAN puts the magnetic metals Cr, Fe and Co too low in energy beside many of their compounds, so one that has been made can seem unstable, most of all where that element is among its competing phases.", "r²SCAN can give a metal moments that are too large, or that the real one lacks, and can choose the wrong order."], "caution": "Some of these results are doubtful; see the notes after them.", "values": {"sites": {"Mo1": {"Vzz_1e21_V_per_m2": -0.18, "asymmetry": 1.0, "isotope": "95Mo", "quadrupole_coupling_size_MHz": 0.097, "highest_NQR_line_MHz": 0.026}, "Mo2": {"Vzz_1e21_V_per_m2": 0.31, "asymmetry": 0.33, "Vzz_axis": "at right angles to c", "isotope": "95Mo", "quadrupole_coupling_size_MHz": 0.166, "highest_NQR_line_MHz": 0.049}, "Fe": {"Vzz_1e21_V_per_m2": -0.39, "asymmetry": 0.0}}}, "structure": {"cell": {"a": 9.352, "c": 3.148}, "sites": [["Mo", "8h", 0.3346, 0.3346, 0], ["Mo", "8i", 0.3304, 0, 0], ["Fe", "2a", 0, 0, 0]], "relaxed_in": "r²SCAN", "starting_structure": "a calculated one from the Alexandria database"}, "ground_state": {"method": "r²SCAN", "program": "dft", "energy_above_hull_meV_per_atom": 71, "magnetic_order": "antiferromagnetic"}, "notes_on_the_results": {"notes": ["At Mo1, a coarser mesh of k-points changes the gradient by 16%.", "By Löwdin's projections, Mo1's d orbitals hold 5.30 electrons, and dxy + dx²−y² − (dxz + dyz)/2 − dz² is −0.01, with z along the axis of Vzz; Mo2's d orbitals hold 5.24 electrons, and dxy + dx²−y² − (dxz + dyz)/2 − dz² is +0.02, with z along the axis of Vzz. These counts move charge from anions to cations, so they compare only between sites with like neighbours, and to about 0.03 electron. A positive imbalance makes Vzz more positive, but uneven p orbitals, which aren't counted, often outweigh it.", "At Fe, a coarser mesh of k-points may change the gradient by up to a quarter, or by 0.04 × 10²¹ V/m² where it is small.", "Where the asymmetry is near 1, Vzz's sign and axis say little."]}, "run_times": {"this_property": ["r²SCAN single point with electric field gradients, 2 runs (18 atoms, spin-polarised): 57 s (324 k-points) and 89 s (650 k-points) on 16 vCPUs (Intel Xeon).", "r²SCAN single point (18 atoms, 324 k-points, spin-polarised): 29 s on 16 vCPUs (AMD EPYC).", "Together these used 47 vCPU-minutes."]}}